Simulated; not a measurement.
{"series": "exchange with a surface group, as the face changes (reaction: AsH₂C(CH₃)₃(g) + Cl* → AsHC(CH₃)₃* + HCl(g); crystal: GaP; cover of the other sites: none; other atom's group: H; at a surface Ga atom)", "what_changes": "the face", "about": "These values are gathered from the members' own records, and the series may have further members that aren't given here. A pair of members is compared in the methods that have both. The methods disagree on it if two put it in opposite orders, each by more than any stated margin, and it's otherwise too close to tell if one is within that margin. Signs are counted likewise. A percentage is null where the mean size is within the margin. Agreement between methods doesn't show that they're right.", "quantities": [{"quantity": "the largest rise on the whole way from the reactants to the products, any desorption included, in eV", "methods_and_checks": ["Plane-wave PAW DFT on slabs in VASP 6.6.1, with no zero-point terms. A learned potential proposed the structures, r²SCAN+rVV10 converged them, and any other method is a single point on those. This sort of step hasn't been checked against measurements. Where 17 of our saddles' energies from the gas were set against experiments, mostly for small molecules on silicon and metals, r²SCAN+rVV10 was off by 0.38 eV on average (70% of their mean size), and too low in 16. On the same structures the error was 0.30 eV (55%) in rev-vdW-DF2, 0.28 eV (51%) in RPBE. These checks, and any counts of repeated searches, are from calculations in our DFT code, another code. On our DFT code's structures for 81 cases, VASP's barriers and energies differed from that code's by a mean 0.016 eV in r²SCAN+rVV10 (1.4% of their mean size), by 0.009 eV or less in HSE06-D3(BJ) and RPBE (under 1%), and by 0.031 eV in rev-vdW-DF2 (3%). In the 38 quickest of 64 cases that were repeated whole, r²SCAN+rVV10's values differed by a median 0.013 eV (1%). But three of those searches ended with another path or site, and had values up to fourfold, or 1.5 eV, apart. RPBE has no dispersion term, so can put a state that dispersion binds, as it does a large adsorbed molecule, far too high. The methods' agreement is therefore also counted without it."], "members": [{"member": "(001)-2×4 with mixed dimers", "note": "Its own record lists a doubt. It counts from the gas bound at another site.", "r²SCAN+rVV10": 1.36, "HSE06-D3(BJ)": 1.39, "rev-vdW-DF2": 1.24, "RPBE": 1.16}, {"member": "(110)", "note": "No saddle was found.", "r²SCAN+rVV10": 1.86, "HSE06-D3(BJ)": 1.93, "rev-vdW-DF2": 1.65, "RPBE": 1.13}], "agreement": {"margin": 0.03, "all methods but RPBE": {"on_each_member's_sign": {"agree": 2, "disagree": 0}, "on_each_pair's_order": {"agree": 1, "disagree": 0}}, "all methods": {"on_each_member's_sign": {"agree": 2, "disagree": 0}, "on_each_pair's_order": {"agree": 0, "disagree": 0, "too_close_to_tell": 1}}, "HSE06-D3(BJ) against r²SCAN+rVV10": {"on_each_member's_sign": {"agree": 2, "disagree": 0}, "on_each_pair's_order": {"agree": 1, "disagree": 0}, "mean_difference": 0.05, "mean_absolute_difference_as_percent_of_the_mean_size": 3.1, "mean_absolute_difference_in_changes_between_members_as_percent_of_their_mean_size": 8.0}, "rev-vdW-DF2 against r²SCAN+rVV10": {"on_each_member's_sign": {"agree": 2, "disagree": 0}, "on_each_pair's_order": {"agree": 1, "disagree": 0}, "mean_difference": -0.165, "mean_absolute_difference_as_percent_of_the_mean_size": 10.2, "mean_absolute_difference_in_changes_between_members_as_percent_of_their_mean_size": 18.0}, "RPBE against r²SCAN+rVV10": {"on_each_member's_sign": {"agree": 2, "disagree": 0}, "on_each_pair's_order": {"agree": 0, "disagree": 0, "too_close_to_tell": 1}, "mean_difference": -0.465, "mean_absolute_difference_as_percent_of_the_mean_size": 28.9, "mean_absolute_difference_in_changes_between_members_as_percent_of_their_mean_size": 106.0}}}, {"quantity": "the adsorption energy, in eV", "methods_and_checks": ["Plane-wave PAW DFT on slabs in VASP 6.6.1, with no zero-point terms. A learned potential proposed the structures, r²SCAN+rVV10 converged them, and any other method is a single point on those. This sort of step hasn't been checked against measurements. Where 17 of our saddles' energies from the gas were set against experiments, mostly for small molecules on silicon and metals, r²SCAN+rVV10 was off by 0.38 eV on average (70% of their mean size), and too low in 16. On the same structures the error was 0.30 eV (55%) in rev-vdW-DF2, 0.28 eV (51%) in RPBE. These checks, and any counts of repeated searches, are from calculations in our DFT code, another code. On our DFT code's structures for 81 cases, VASP's barriers and energies differed from that code's by a mean 0.016 eV in r²SCAN+rVV10 (1.4% of their mean size), by 0.009 eV or less in HSE06-D3(BJ) and RPBE (under 1%), and by 0.031 eV in rev-vdW-DF2 (3%). In the 38 quickest of 64 cases that were repeated whole, r²SCAN+rVV10's values differed by a median 0.013 eV (1%). But three of those searches ended with another path or site, and had values up to fourfold, or 1.5 eV, apart. RPBE has no dispersion term, so can put a state that dispersion binds, as it does a large adsorbed molecule, far too high. The methods' agreement is therefore also counted without it."], "members": [{"member": "(001)-2×4 with mixed dimers", "note": "Its own record lists a doubt.", "r²SCAN+rVV10": -1.09, "HSE06-D3(BJ)": -1.27, "rev-vdW-DF2": -0.91, "RPBE": -0.1}, {"member": "(110)", "r²SCAN+rVV10": -1.34, "HSE06-D3(BJ)": -1.58, "rev-vdW-DF2": -1.17, "RPBE": -0.29}], "agreement": {"margin": 0.03, "all methods but RPBE": {"on_each_member's_sign": {"agree": 2, "disagree": 0}, "on_each_pair's_order": {"agree": 1, "disagree": 0}}, "all methods": {"on_each_member's_sign": {"agree": 2, "disagree": 0}, "on_each_pair's_order": {"agree": 1, "disagree": 0}}, "HSE06-D3(BJ) against r²SCAN+rVV10": {"on_each_member's_sign": {"agree": 2, "disagree": 0}, "on_each_pair's_order": {"agree": 1, "disagree": 0}, "mean_difference": -0.21, "mean_absolute_difference_as_percent_of_the_mean_size": 17.3, "mean_absolute_difference_in_changes_between_members_as_percent_of_their_mean_size": 24.0}, "rev-vdW-DF2 against r²SCAN+rVV10": {"on_each_member's_sign": {"agree": 2, "disagree": 0}, "on_each_pair's_order": {"agree": 1, "disagree": 0}, "mean_difference": 0.175, "mean_absolute_difference_as_percent_of_the_mean_size": 14.4, "mean_absolute_difference_in_changes_between_members_as_percent_of_their_mean_size": 4.0}, "RPBE against r²SCAN+rVV10": {"on_each_member's_sign": {"agree": 2, "disagree": 0}, "on_each_pair's_order": {"agree": 1, "disagree": 0}, "mean_difference": 1.02, "mean_absolute_difference_as_percent_of_the_mean_size": 84.0, "mean_absolute_difference_in_changes_between_members_as_percent_of_their_mean_size": 24.0}}}, {"quantity": "the reaction energy, in eV", "methods_and_checks": ["Plane-wave PAW DFT on slabs in VASP 6.6.1, with no zero-point terms. A learned potential proposed the structures, r²SCAN+rVV10 converged them, and any other method is a single point on those. This sort of step hasn't been checked against measurements. Where 17 of our saddles' energies from the gas were set against experiments, mostly for small molecules on silicon and metals, r²SCAN+rVV10 was off by 0.38 eV on average (70% of their mean size), and too low in 16. On the same structures the error was 0.30 eV (55%) in rev-vdW-DF2, 0.28 eV (51%) in RPBE. These checks, and any counts of repeated searches, are from calculations in our DFT code, another code. On our DFT code's structures for 81 cases, VASP's barriers and energies differed from that code's by a mean 0.016 eV in r²SCAN+rVV10 (1.4% of their mean size), by 0.009 eV or less in HSE06-D3(BJ) and RPBE (under 1%), and by 0.031 eV in rev-vdW-DF2 (3%). In the 38 quickest of 64 cases that were repeated whole, r²SCAN+rVV10's values differed by a median 0.013 eV (1%). But three of those searches ended with another path or site, and had values up to fourfold, or 1.5 eV, apart. RPBE has no dispersion term, so can put a state that dispersion binds, as it does a large adsorbed molecule, far too high. The methods' agreement is therefore also counted without it."], "members": [{"member": "(001)-2×4 with mixed dimers", "note": "Its own record lists a doubt.", "r²SCAN+rVV10": 0.28, "HSE06-D3(BJ)": 0.13, "rev-vdW-DF2": 0.34, "RPBE": 1.06}, {"member": "(110)", "r²SCAN+rVV10": 0.44, "HSE06-D3(BJ)": 0.27, "rev-vdW-DF2": 0.39, "RPBE": 0.74}], "agreement": {"margin": 0.03, "all methods but RPBE": {"on_each_member's_sign": {"agree": 2, "disagree": 0}, "on_each_pair's_order": {"agree": 1, "disagree": 0}}, "all methods": {"on_each_member's_sign": {"agree": 2, "disagree": 0}, "on_each_pair's_order": {"agree": 0, "disagree": 1}}, "HSE06-D3(BJ) against r²SCAN+rVV10": {"on_each_member's_sign": {"agree": 2, "disagree": 0}, "on_each_pair's_order": {"agree": 1, "disagree": 0}, "mean_difference": -0.16, "mean_absolute_difference_as_percent_of_the_mean_size": 44.4, "mean_absolute_difference_in_changes_between_members_as_percent_of_their_mean_size": 12.5}, "rev-vdW-DF2 against r²SCAN+rVV10": {"on_each_member's_sign": {"agree": 2, "disagree": 0}, "on_each_pair's_order": {"agree": 1, "disagree": 0}, "mean_difference": 0.005, "mean_absolute_difference_as_percent_of_the_mean_size": 15.3, "mean_absolute_difference_in_changes_between_members_as_percent_of_their_mean_size": 68.8}, "RPBE against r²SCAN+rVV10": {"on_each_member's_sign": {"agree": 2, "disagree": 0}, "on_each_pair's_order": {"agree": 0, "disagree": 1}, "mean_difference": 0.54, "mean_absolute_difference_as_percent_of_the_mean_size": 150.0, "mean_absolute_difference_in_changes_between_members_as_percent_of_their_mean_size": 300.0}}}]}